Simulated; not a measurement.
{"formula": "BaNi3", "space_group": "P6_3/mmc", "property": "orbital make-up of the electronic states", "method": {"name": "r²SCAN, with Löwdin's projections of the states", "program": "our DFT code", "known_error": "In our tests on 61 crystals, our DFT code and VASP agreed within 0.05 eV on a centre and 1 point on a share nine times in ten, but another choice of orbitals often changes a share by 10 to 60% of itself, and typically moves a centre by 0.1 eV, or by 0.3 for an early metal's d and 0.7 for a metal's p."}, "notes": ["Our DFT code projects the states on free atoms' orbitals, made orthogonal by Löwdin's method, and our own script averages over energy, so counts and shares are approximate.", "A shell's centre is the mean energy of the middle 80% of its filled states, over all its element's atoms, and its marks are the means around their 10% and 90% points. Its count includes its share of the bonds, so a formally empty shell has one too.", "Energies are from the Fermi level, and states are counted down to −12 eV, or −17 for Ba 5p. A shell may have gaps between its marks, so its centre is a mean and needn't be a level. Weight in a distant band can pull a mark far out, and the centre too.", "Densities of states are of both spins, and are converged to about 5%, except beside narrow peaks and in dips. Those at the Fermi level are averaged over about 0.1 eV, so beside a steep edge they take in its tail.", "The rest of the states lies in shells that aren't named, such as most elements' outer s, or in no orbital, as between the atoms. Most metals' empty p shells aren't projected on, so their neighbours' counts and shares take in part of that weight.", "The empty d shell of Ba is projected on for the shares, and not for the counts.", "The d shell of Ba is wide enough to take in part of the neighbours' states, so its weight at the Fermi level can be too high.", "These states are calculated without spin–orbit coupling, which would split Ba 5p."], "structure": {"cell": {"a": 4.085, "c": 10.624}, "sites": [["Ba", "2c", "1/3", "2/3", 0.25], ["Ni", "2a", 0, 0, 0], ["Ni", "4f", "1/3", "2/3", 0.5191]], "relaxed_in": "r²SCAN", "starting_structure": "a calculated one from the Alexandria database"}, "values": {"filled_shells": {"Ba 5p": {"electrons_per_atom": 6.0, "centre_eV": -13.61, "lower_mark_eV": -14.0, "upper_mark_eV": -13.3}, "Ni 3d": {"electrons_per_atom": 8.9, "centre_eV": -1.64, "lower_mark_eV": -3.2, "upper_mark_eV": -0.4}}, "states_at_the_fermi_level_per_eV_per_atom": 0.87, "mean_states_per_eV_per_atom_in_ranges_from_the_fermi_level": {"−1.5 to 0 eV": 2.36, "−0.3 to 0 eV": 0.95, "0 to 0.3 eV": 0.71, "0 to 1.5 eV": 0.62}, "shares_at_the_fermi_level_percent": {"Ni 3d": 85, "Ba 5d": 4, "the rest": 10}, "states_at_the_fermi_level_per_eV_per_atom_of_its_element": {"Ba 5d": 0.15, "Ni 3d": 0.99}}, "ground_state": {"method": "r²SCAN", "program": "our DFT code", "energy_above_hull_meV_per_atom": 32, "magnetic_order": "none"}, "notes_on_the_results": {"notes": ["Within 1.5 eV of the Fermi level the density of states, per eV and atom and averaged over about 0.1 eV, is highest (3.50) at −1.20 eV. It stays above half of that from −1.73 to −0.28 eV, which reaches beyond those 1.5 eV. Within 1.5 eV of the Fermi level it is lowest (0.51) at +0.50 eV."]}, "run_times": {"this_property": ["Our DFT code, r²SCAN single point with density of states, 2 runs (8 atoms, 400 k-points, 2,527-point k-mesh for the density of states): 13 to 14 s each on 16 vCPUs (AMD EPYC).", "Of these, the runs added for the analysis of the shells (methods run: r²SCAN) used 3.7 vCPU-minutes.", "Of these, the runs added for the analysis of the Fermi level (methods run: r²SCAN) used 3.5 vCPU-minutes.", "A calculation may also rest on runs that weren't added for it."]}}